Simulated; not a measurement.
{"material": "amorphous SiO₂/largely crystalline HfO₂ with an oxide layer of 75% Ta and 25% Pm", "family": "dipole layers between amorphous silica and largely crystalline hafnia", "design": {"dopant": "Pm", "codopant": "Ta", "share": 75}, "added_cations_1e14_per_cm2": {"Pm": 1.81, "Ta": 5.44}, "method": "Learned potentials made this structure. NEP89 quenched the two films, and PET-MAD relaxed them, and then, with every mass set to 25 u, melted the middle of the stack at 5000 K, held it at 3200 K for 4.5 ps, cooled it to 1400 K in 9 ps and then to 100 K, and relaxed it. r²SCAN in our DFT code at 500 eV (PAW, Γ point, dipole correction) then relaxed it for up to 12 steps, towards 0.12 eV/Å. Atoms tagged 0 stayed where the potentials put them, and those tagged 2 moved as one body. The undoped stacks' and crystalline oxides' values were calculated beforehand in our DFT code, with the same PAW files. A threshold shift is the vacuum step of a blank, which is the same stack with a layer of HfO₂, less this stack's. The learned potential is poor for open 4f shells, so it melted La in place of Pm, and only the DFT relaxation tells the two apart. There Pm is trivalent, with its 4f electrons held in the core, so their levels are left out of the gap.", "check_against_measurements": "This method missed its check: for six elements, differences between mean shifts were 0.32 V off, where 0.25 was allowed and predicting no change gives 0.44. That supports a large change's direction, and not its size. The other quantities are unchecked. No measured shift was compared for Pm.", "limits": "There is no silicon channel, gate metal or fixed charge, and the layer was put at the interface by hand. The potentials have no explicit long-range electrostatics. PET-MAD's energies favour large dipoles more than r²SCAN's do, so it probably exaggerates differences between layers. The slab's free faces can set its gap. The melt's height is fixed by an assumed volume for each oxide, which the added thickness mostly repeats.", "note": "This is one small glass. Its step scatters from glass to glass by 0.6 to 1.2 V, depending on the layer, so only the mean of many is a prediction. A state's shares are as our DFT code divides it among the atoms, and another division would give other shares.", "caution": "Some of these results are doubtful; see the notes after them.", "zero_of_the_shifts": "The blank only adds HfO₂ to HfO₂, which should shift nothing, yet its vacuum step lies 0.26 ± 0.05 V from that of the stack with no layer, for an unknown cause. So the zero of these shifts is unsure by about that much, and those from the blank were mostly more negative than the measured ones. This layer's mean shift is negative from the blank and positive from the stack with no layer, so the calculation doesn't show which way it moves a threshold.", "threshold_shift_of_all_cells_V": {"mean": -0.23, "standard_error": 0.068, "cells": 128, "mean_from_the_stack_with_no_layer": 0.035}, "r2SCAN": {"vacuum_step_hafnia_less_silica_eV": -1.314, "slab_gap_eV": 4.057, "highest_filled_state_shares": {"O": 0.95, "Si": 0.0, "Hf": 0.05, "Ta": 0.0, "Pm": 0.0}, "lowest_empty_state_shares": {"O": 0.39, "Si": 0.01, "Hf": 0.03, "Ta": 0.57, "Pm": 0.0}, "threshold_shift_V": -0.304, "largest_force_left_eV_per_angstrom": 0.078, "dopants": {"Pm": {"effective_coordination_number": 5.51, "oxygen_bond_angstrom": 2.373, "share_of_its_oxygens_on_Si": 0.45, "share_of_its_oxygens_on_Hf": 0.18}, "Ta": {"effective_coordination_number": 5.01, "oxygen_bond_angstrom": 1.944, "share_of_its_oxygens_on_Si": 0.29, "share_of_its_oxygens_on_Hf": 0.42}}, "Si_O_Si_bridges": 44, "oxygens_on_one_Si": 9, "O_O_bonds": 0}, "structure_from_the_learned_potentials": {"cell_angstrom": [10.5, 10.5, 30.0], "elements": "O O O O O O Si Si O Si Si O Si Si O O O Si O O O O O Si O Si O O O O O O Si O O Si Si Si O Si O O O O Si O O O Si O O Si Si Si O Si O O O Si O Si O O O Si O O O Si O O O Hf O Hf O O Hf O O O O O Hf Hf O O O O O O Hf O Hf O O O O Hf O O O O O O Hf Hf Hf Hf O O Hf O O O Hf Hf O O O Hf O O O Hf Hf Hf O Hf O O O Hf Hf O O Hf O O O O O Hf O Ta O O Pm O O O Ta O O O Pm O O O Ta Ta O O Ta O O O O Ta", "tags": "01001011010111000000111110000110010111011001010100001110001000111111111121122112221212221211211211112221111212112222212221212222212112111211211111111111111111111111111111", "positions_angstrom": [[6.141, 8.973, 7.571], [10.016, 1.729, 16.971], [9.391, 1.949, 9.331], [10.166, 5.298, 6.525], [0.988, 7.707, 10.067], [6.963, 2.756, 8.684], [8.354, 3.223, 9.481], [9.681, 4.391, 13.96], [1.742, 6.793, 5.753], [4.523, 8.59, 10.746], [8.683, 5.002, 7.131], [8.893, 0.44, 11.381], [8.951, 2.853, 16.459], [0.797, 0.262, 13.722], [5.403, 3.307, 6.726], [3.148, 7.397, 7.93], [1.824, 9.548, 8.254], [3.17, 6.574, 6.525], [3.683, 3.306, 8.704], [4.172, 9.455, 9.321], [3.379, 8.764, 11.919], [7.297, 1.54, 13.208], [9.989, 5.677, 10.993], [3.043, 3.972, 10.15], [4.527, 7.021, 10.371], [0.199, 6.823, 6.276], [8.494, 9.266, 6.847], [4.538, 7.1, 5.797], [6.724, 8.22, 5.276], [2.302, 2.982, 11.193], [2.912, 3.691, 13.701], [7.877, 6.436, 6.91], [0.592, 8.653, 8.841], [1.99, 5.235, 10.053], [10.077, 9.801, 9.325], [9.037, 0.42, 9.792], [7.113, 8.165, 12.497], [2.136, 8.227, 12.843], [7.638, 0.006, 9.086], [8.384, 5.539, 11.478], [3.17, 9.088, 17.188], [3.407, 5.007, 6.777], [8.854, 4.558, 8.705], [1.608, 6.78, 12.292], [5.357, 8.448, 6.214], [8.406, 4.955, 13.081], [4.016, 9.436, 6.556], [1.009, 9.417, 12.845], [8.147, 7.855, 6.065], [7.968, 3.675, 6.446], [6.979, 1.038, 6.738], [7.304, 10.127, 7.559], [1.773, 3.036, 12.741], [5.334, 5.647, 10.208], [8.218, 7.246, 16.148], [4.506, 4.257, 7.693], [0.11, 7.644, 7.678], [5.345, 5.358, 8.606], [6.731, 5.59, 10.972], [3.329, 9.028, 8.005], [9.567, 7.525, 5.297], [6.842, 2.643, 7.074], [8.233, 3.758, 10.993], [7.868, 9.418, 13.234], [6.883, 9.346, 17.23], [8.398, 0.414, 12.915], [4.424, 4.464, 10.917], [5.633, 9.791, 15.02], [5.988, 8.815, 11.455], [0.979, 6.29, 10.844], [8.232, 7.224, 11.808], [0.375, 3.83, 13.015], [10.368, 3.585, 24.722], [3.422, 9.282, 19.356], [9.314, 5.909, 18.742], [10.366, 10.276, 23.197], [5.116, 9.157, 22.909], [6.885, 5.31, 20.851], [5.129, 6.769, 20.6], [5.115, 6.435, 22.71], [5.117, 3.906, 22.9], [6.864, 3.586, 24.72], [5.074, 4.638, 15.203], [8.616, 9.161, 22.904], [5.081, 1.449, 20.589], [6.866, 5.024, 23.19], [10.368, 6.392, 24.662], [10.364, 1.142, 24.674], [5.082, 2.906, 18.976], [1.615, 9.156, 22.905], [3.412, 5.279, 21.027], [5.142, 8.19, 19.125], [1.615, 7.683, 24.294], [4.82, 2.163, 14.829], [3.275, 4.09, 19.3], [8.617, 3.911, 22.908], [10.442, 2.628, 20.754], [10.373, 7.895, 20.899], [5.126, 0.188, 19.015], [6.928, 9.331, 19.337], [5.124, 1.185, 22.713], [8.616, 6.438, 22.707], [3.363, 8.832, 24.724], [6.807, 0.058, 21.046], [1.632, 5.359, 19.144], [1.506, 2.828, 18.668], [6.742, 4.001, 19.329], [1.616, 2.437, 24.298], [8.726, 6.805, 20.555], [5.115, 7.685, 24.297], [1.81, 0.38, 18.957], [8.562, 3.216, 19.286], [10.368, 5.022, 23.191], [3.366, 6.389, 24.666], [1.62, 6.433, 22.708], [10.364, 8.833, 24.721], [3.366, 10.27, 23.196], [10.344, 9.405, 19.328], [6.865, 6.392, 24.665], [6.866, 8.834, 24.722], [8.617, 1.19, 22.713], [1.607, 1.494, 20.625], [1.618, 3.904, 22.904], [6.773, 2.565, 20.85], [3.367, 3.583, 24.721], [3.367, 5.022, 23.191], [8.615, 7.688, 24.292], [5.118, 2.438, 24.295], [3.368, 1.141, 24.665], [8.59, 1.579, 20.63], [1.612, 1.184, 22.716], [6.93, 7.819, 20.805], [3.389, 7.83, 20.866], [6.866, 10.276, 23.198], [10.401, 4.133, 19.282], [1.609, 8.282, 19.205], [3.288, 2.616, 20.726], [8.616, 2.438, 24.299], [3.372, 0.051, 21.032], [10.462, 0.083, 21.01], [6.87, 1.143, 24.673], [7.458, 2.418, 16.808], [8.957, 3.23, 14.854], [1.612, 6.772, 20.619], [1.602, 1.474, 13.069], [9.583, 6.192, 16.737], [4.872, 5.492, 18.948], [2.375, 8.081, 14.482], [6.298, 3.438, 13.332], [0.647, 7.238, 16.766], [8.607, 0.272, 19.162], [6.876, 4.989, 17.448], [5.192, 5.449, 16.881], [9.729, 0.596, 13.857], [10.307, 5.303, 21.03], [9.679, 4.195, 17.134], [5.704, 0.908, 16.702], [6.486, 7.437, 13.825], [1.47, 0.038, 15.231], [8.69, 8.284, 19.065], [1.365, 1.314, 17.117], [3.392, 3.162, 15.518], [1.518, 2.745, 15.753], [3.319, 1.608, 16.866], [6.496, 8.328, 15.593], [0.467, 9.839, 17.278], [10.109, 5.561, 14.984], [5.153, 7.237, 16.377], [3.516, 4.367, 17.129], [1.707, 8.751, 16.189]]}, "structure_after_r2SCAN": {"cell_angstrom": [10.5, 10.5, 30.0], "elements": "O O O O O O Si Si O Si Si O Si Si O O O Si O O O O O Si O Si O O O O O O Si O O Si Si Si O Si O O O O Si O O O Si O O Si Si Si O Si O O O Si O Si O O O Si O O O Si O O O Hf O Hf O O Hf O O O O O Hf Hf O O O O O O Hf O Hf O O O O Hf O O O O O O Hf Hf Hf Hf O O Hf O O O Hf Hf O O O Hf O O O Hf Hf Hf O Hf O O O Hf Hf O O Hf O O O O O Hf O Ta O O Pm O O O Ta O O O Pm O O O Ta Ta O O Ta O O O O Ta", "tags": "01001011010111000000111110000110010111011001010100001110001000111111111121122112221212221211211211112221111212112222212221212222212112111211211111111111111111111111111111", "positions_angstrom": [[6.141, 8.973, 7.571], [10.221, 1.715, 16.542], [9.391, 1.949, 9.331], [10.166, 5.298, 6.525], [1.01, 7.714, 10.054], [6.963, 2.756, 8.684], [8.354, 3.208, 9.465], [9.798, 4.422, 13.682], [1.742, 6.793, 5.753], [4.576, 8.613, 10.695], [8.683, 5.002, 7.131], [8.893, 0.342, 11.378], [9.105, 2.826, 16.125], [0.902, 0.121, 13.519], [5.403, 3.307, 6.726], [3.148, 7.397, 7.93], [1.824, 9.548, 8.254], [3.17, 6.574, 6.525], [3.683, 3.306, 8.704], [4.172, 9.455, 9.321], [3.449, 8.729, 11.866], [7.402, 1.354, 13.31], [10.0, 5.657, 10.85], [3.017, 3.973, 10.067], [4.625, 7.045, 10.356], [0.199, 6.823, 6.276], [8.494, 9.266, 6.847], [4.538, 7.1, 5.797], [6.724, 8.22, 5.276], [2.216, 2.884, 10.917], [2.959, 3.608, 13.309], [7.877, 6.436, 6.91], [0.592, 8.653, 8.841], [1.976, 5.23, 9.902], [10.077, 9.801, 9.325], [9.04, 0.412, 9.788], [7.126, 8.136, 12.235], [2.205, 8.102, 12.708], [7.638, 0.006, 9.086], [8.4, 5.585, 11.33], [3.484, 9.164, 16.767], [3.407, 5.007, 6.777], [8.854, 4.558, 8.705], [1.69, 6.652, 12.171], [5.357, 8.448, 6.214], [8.492, 5.094, 12.931], [4.016, 9.436, 6.556], [1.038, 9.249, 12.678], [8.147, 7.855, 6.065], [7.968, 3.675, 6.446], [6.979, 1.038, 6.738], [7.304, 10.127, 7.559], [1.756, 2.921, 12.471], [5.319, 5.622, 10.21], [8.366, 7.267, 15.661], [4.506, 4.257, 7.693], [0.11, 7.644, 7.678], [5.345, 5.358, 8.606], [6.724, 5.497, 10.959], [3.329, 9.028, 8.005], [9.567, 7.525, 5.297], [6.842, 2.643, 7.074], [8.221, 3.699, 10.99], [7.907, 9.248, 13.236], [7.132, 9.474, 16.687], [8.487, 0.273, 12.933], [4.349, 4.492, 10.888], [5.576, 9.794, 14.631], [6.064, 8.958, 11.284], [0.998, 6.251, 10.737], [8.24, 7.284, 11.443], [0.385, 3.76, 12.701], [10.654, 3.628, 24.198], [3.707, 9.32, 18.869], [9.408, 5.831, 18.328], [10.652, 10.318, 22.673], [5.402, 9.2, 22.386], [7.162, 5.344, 20.318], [5.413, 6.801, 20.073], [5.401, 6.478, 22.186], [5.403, 3.948, 22.376], [7.15, 3.629, 24.196], [5.311, 4.64, 14.686], [8.902, 9.203, 22.38], [5.351, 1.505, 20.061], [7.152, 5.067, 22.666], [10.654, 6.434, 24.138], [10.65, 1.185, 24.15], [5.353, 2.954, 18.451], [1.901, 9.198, 22.381], [3.694, 5.322, 20.492], [5.429, 8.229, 18.624], [1.901, 7.726, 23.77], [5.032, 2.183, 14.398], [3.551, 4.13, 18.779], [8.903, 3.953, 22.384], [10.712, 2.661, 20.283], [10.652, 7.915, 20.36], [5.393, 0.24, 18.484], [7.204, 9.37, 18.806], [5.41, 1.227, 22.189], [8.902, 6.481, 22.184], [3.649, 8.874, 24.2], [7.083, 0.103, 20.514], [1.883, 5.371, 18.63], [1.754, 2.834, 18.196], [7.04, 4.018, 18.779], [1.902, 2.479, 23.775], [8.961, 6.834, 20.065], [5.401, 7.727, 23.773], [2.087, 0.386, 18.485], [8.844, 3.178, 18.794], [10.654, 5.065, 22.667], [3.652, 6.432, 24.142], [1.906, 6.476, 22.184], [10.65, 8.876, 24.197], [3.652, 10.312, 22.672], [10.583, 9.408, 18.857], [7.151, 6.435, 24.141], [7.152, 8.876, 24.199], [8.903, 1.233, 22.189], [1.882, 1.531, 20.12], [1.904, 3.946, 22.38], [7.039, 2.61, 20.325], [3.653, 3.626, 24.197], [3.653, 5.064, 22.667], [8.901, 7.731, 23.768], [5.404, 2.481, 23.771], [3.654, 1.184, 24.141], [8.857, 1.593, 20.124], [1.898, 1.226, 22.192], [7.197, 7.874, 20.308], [3.654, 7.86, 20.346], [7.152, 10.319, 22.674], [10.659, 4.136, 18.816], [1.895, 8.274, 18.618], [3.563, 2.661, 20.204], [8.902, 2.48, 23.775], [3.665, 0.101, 20.528], [10.745, 0.116, 20.512], [7.156, 1.186, 24.149], [7.615, 2.374, 16.504], [8.993, 3.255, 14.513], [1.888, 6.79, 20.085], [1.536, 1.359, 12.749], [9.67, 6.202, 16.347], [5.17, 5.519, 18.416], [2.49, 7.938, 14.314], [6.685, 3.388, 13.145], [0.721, 7.222, 16.48], [8.903, 0.262, 18.68], [7.17, 5.01, 16.876], [5.464, 5.484, 16.356], [9.84, 0.379, 13.83], [10.6, 5.344, 20.529], [9.883, 4.171, 16.71], [5.837, 0.917, 16.221], [6.416, 7.322, 13.432], [1.763, -0.036, 14.919], [8.941, 8.274, 18.527], [1.584, 1.324, 16.67], [3.606, 3.175, 15.074], [1.713, 2.715, 15.325], [3.556, 1.661, 16.431], [6.669, 8.449, 15.079], [0.637, 9.864, 16.868], [10.352, 5.562, 14.646], [5.424, 7.274, 15.952], [3.752, 4.441, 16.621], [1.916, 8.685, 15.988]]}, "notes_on_the_results": {"known_limit": "Where our DFT code holds a lanthanide's 4f shell in the core, it uses pslibrary's PAW files with an added f projector. That projector was set by agreement with VASP, so a repeat in VASP isn't wholly independent. "}, "run_times": ["melt and quench of 2 cells with the learned potential PET-MAD, 64 runs (170 atoms): 2,063 to 6,745 s each on 4 vCPUs (AMD EPYC, Intel Xeon).", "r²SCAN relaxation in our DFT code, 128 runs (170 atoms): 132 to 729 s each on 16 vCPUs (AMD EPYC, Intel Xeon).", "HSE06 single point in our DFT code, 4 runs (170 atoms): 686 to 1,830 s each on 16 vCPUs (AMD EPYC, Intel Xeon)."]}